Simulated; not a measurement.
{"formula": "La3Ni3In8", "space_group": "C2/m", "property": "orbital make-up of the electronic states", "method": {"name": "r²SCAN, with Löwdin's projections of the states", "program": "our DFT code", "known_error": "In our tests on 61 crystals, our DFT code and VASP agreed within 0.05 eV on a centre and 1 point on a share nine times in ten, but another choice of orbitals often changes a share by 10 to 60% of itself, and typically moves a centre by 0.1 eV, or by 0.3 for an early metal's d and 0.7 for a metal's p."}, "notes": ["Our DFT code projects the states on free atoms' orbitals, made orthogonal by Löwdin's method, and our own script averages over energy, so counts and shares are approximate.", "A shell's centre is the mean energy of the middle 80% of its filled states, over all its element's atoms, and its marks are the means around their 10% and 90% points. Its count includes its share of the bonds, so a formally empty shell has one too.", "Energies are from the Fermi level, and states are counted down to −12 eV, or −17 for La 5d, In 5s and In 5p. A shell may have gaps between its marks, so its centre is a mean and needn't be a level. Weight in a distant band can pull a mark far out, and the centre too.", "Densities of states are of both spins, and are converged to about 5%, except beside narrow peaks and in dips. Those at the Fermi level are averaged over about 0.1 eV, so beside a steep edge they take in its tail.", "The rest of the states lies in shells that aren't named, such as most elements' outer s, or in no orbital, as between the atoms. Most metals' empty p shells aren't projected on, so their neighbours' counts and shares take in part of that weight.", "The d shell of La is wide enough to take in part of the neighbours' states, so its weight in the filled states and at the Fermi level can be too high.", "The f shell of La is empty in the free atom, so its count is mixed in from other states, and its weight in the filled states and at the Fermi level depends much on the projection.", "These states are calculated without spin–orbit coupling, which would split In 5p."], "values": {"filled_shells": {"La 5d": {"electrons_per_atom": 2.3, "centre_eV": -2.36, "lower_mark_eV": -6.1, "upper_mark_eV": -0.3}, "La 4f": {"electrons_per_atom": 0.2, "centre_eV": -1.4, "lower_mark_eV": -3.9, "upper_mark_eV": -0.2}, "Ni 3d": {"electrons_per_atom": 8.9, "centre_eV": -1.56, "lower_mark_eV": -2.4, "upper_mark_eV": -0.9}, "In 5s": {"electrons_per_atom": 1.1, "centre_eV": -5.74, "lower_mark_eV": -8.1, "upper_mark_eV": -2.5}, "In 5p": {"electrons_per_atom": 2.0, "centre_eV": -2.74, "lower_mark_eV": -6.6, "upper_mark_eV": -0.6}}, "states_at_the_fermi_level_per_eV_per_atom": 0.52, "mean_states_per_eV_per_atom_in_ranges_from_the_fermi_level": {"−1.5 to 0 eV": 1.0, "−0.3 to 0 eV": 0.52, "0 to 0.3 eV": 0.5, "0 to 1.5 eV": 0.54}, "shares_at_the_fermi_level_percent": {"In 5p": 33, "La 5d": 30, "Ni 3d": 24, "In 5s": 4, "La 4f": 4, "the rest": 5}, "states_at_the_fermi_level_per_eV_per_atom_of_its_element": {"La 5d": 0.74, "La 4f": 0.095, "Ni 3d": 0.58, "In 5s": 0.041, "In 5p": 0.3}}, "structure": {"cell": {"a": 17.195, "b": 4.813, "c": 9.185, "beta": 122.53}, "sites": [["La", "2a", 0, 0, 0], ["La", "4i", 0.2829, 0, 0.2766], ["Ni", "2c", 0, 0, 0.5], ["Ni", "4i", 0.3421, 0, 0.6768], ["In", "4i", 0.1327, 0, 0.8305], ["In", "4i", 0.1531, 0, 0.4367], ["In", "4i", 0.3528, 0, 0.9645], ["In", "4i", 0.4877, 0, 0.6557]], "relaxed_in": "r²SCAN", "starting_structure": "a calculated one from the Alexandria database"}, "ground_state": {"method": "r²SCAN", "program": "our DFT code", "energy_above_hull_meV_per_atom": 75, "magnetic_order": "none"}, "notes_on_the_results": {"notes": ["Within 1.5 eV of the Fermi level the density of states, per eV and atom and averaged over about 0.1 eV, is highest (2.66) at the lower end of that range. Within 1.5 eV of the Fermi level it is lowest (0.37) at +0.80 eV."]}, "run_times": {"this_property": ["Our DFT code, r²SCAN single point with density of states (14 atoms, 8×8×8 k-mesh, 16×16×16 k-mesh for the density of states): 5.7 min on 16 vCPUs (Intel Xeon)."]}}